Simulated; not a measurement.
{"formula": "NiV2O6", "space_group": "P-1", "property": "surface energy and band edges", "of": {"face": "(1 1 0)", "termination": "O, with half a plane of O at 0.93 Å, O at 1.18 Å, V at 1.65 Å and V2O2 at 2.12 Å beneath it as cut"}, "method": {"name": "r²SCAN+U (U = 2.4 eV on Ni and 1 eV on V) on a slab, with HSE06 for the band edges that are marked so", "program": "dft", "known_error": "Magnets with a gap are untested, and on ten faces of other crystals ionisation energies were on average 0.8 eV too low in r²SCAN and 0.4 eV off in HSE06, and up to 1.7 and 1.1 too low. No slab in those tests had a U."}, "notes": ["The slab was started in the crystal's magnetic order, and no other was tried at the face.", "The band edges are the crystal's own, and leave out the face's states in the gap.", "The moments are sizes, for each element's outermost atoms, however deep those lie. Each is within a sphere whose radius is about 0.4 of its atom's shortest bond, so a change in that bond at the face changes the value by that alone.", "The cut isn't flat, but goes round some atoms.", "The cut breaks 7.8 Ni–O (1.97 to 2.11 Å) and 5.2 V–O (2.32 to 2.34 Å) bonds per nm², for the two new faces together.", "With a U, the d or f electrons at a face may have several states, and no other was sought.", "The slab is bare and stoichiometric. A learned potential (PET-OMat) chose its cut and starting positions, from which r²SCAN+U relaxed it, with its middle held. A reconstruction may have been missed.", "The remaining notes are on the crystal's structure and ground state.", "In our tests on oxides of divalent Mn or Ni, the gap in r²SCAN with a U was mostly too narrow, by up to 1.8 eV.", "r²SCAN+U can choose the wrong magnetic order, or give one to a crystal that really has none."], "caution": "The crystal's structure or ground state is in some doubt; see the notes after the results.", "structure": {"cell": {"a": 4.793, "b": 7.142, "c": 8.793, "alpha": 102.13, "beta": 90.19, "gamma": 94.42}, "sites": [["Ni", "1a", 0, 0, 0], ["Ni", "2i", 0.0082, 0.0132, 0.6671], ["V", "2i", 0.1176, 0.5828, 0.7632], ["V", "2i", 0.4527, 0.7151, 0.107], ["V", "2i", 0.4545, 0.7145, 0.4688], ["O", "2i", 0.1109, 0.8236, 0.8013], ["O", "2i", 0.1699, 0.8476, 0.1402], ["O", "2i", 0.1691, 0.8458, 0.4807], ["O", "2i", 0.2079, 0.5252, 0.2541], ["O", "2i", 0.2948, 0.5237, 0.5852], ["O", "2i", 0.2946, 0.526, 0.9225], ["O", "2i", 0.3442, 0.1662, 0.3914], ["O", "2i", 0.3458, 0.1648, 0.9912], ["O", "2i", 0.3655, 0.2114, 0.7002]], "relaxed_in": "r²SCAN+U (U = 2.4 eV on Ni and 1 eV on V)", "starting_structure": "a measured one from the Crystallography Open Database", "slab": {"atoms": 135, "thickness_A": 19.0, "surface_cell": {"a": 8.79, "b": 8.9, "gamma": 80.4}}}, "values": {"surface_energy_J_per_m2": 0.57, "ionisation_energy_eV": 8.47, "electron_affinity_eV": 6.25, "ionisation_energy_hse06_eV": 9.13, "electron_affinity_hse06_eV": 5.87, "gap_at_face_eV": 1.96, "filled_surface_states_above_valence_top_eV": 0.26, "tensile_surface_stress_averaged_over_directions_N_per_m": 1.3, "outer_atoms_move_out_from_slab_middle_A": {"O": -0.02}, "moment_within_spheres_of_topmost_atoms_μB": {"Ni": 1.64}, "their_moment_within_spheres_in_the_crystal_μB": {"Ni": 1.67}}, "ground_state": {"method": "r²SCAN+U", "program": "dft", "energy_above_hull_meV_per_atom": 0, "magnetic_order": "ferromagnetic", "kind_of_order_is_decided_in_this_method": false}, "notes_on_the_results": {"notes": ["The remaining notes are on the crystal's structure and ground state.", "The magnetic order is undecided, since the lowest states are too close to rank with confidence.", "The gap depends on the order: in r²SCAN+U and on the same k-points, another state, with opposed spins and no net moment, has a gap that is 0.09 eV wider."]}, "run_times": {"this_property": ["The learned potential PET-OMat, first guess at the structure, which DFT may not use (27 atoms): 10 s on 4 vCPUs (AMD EPYC).", "The learned potential PET-OMat, screening and relaxations of candidate slabs, 4 runs: from 2.7 min (at most 96 atoms, 1 face) to 9.7 min (at most 96 atoms, 12 faces) on 16 vCPUs (AMD EPYC), summing to 25 min.", "r²SCAN+U relaxation in a fixed cell, 4 runs (spin-polarised, cell with vacuum): from 5.7 min (54 atoms, 8 k-points, 8 steps) to 9.3 min (81 atoms, 4 k-points, 7 steps) on 16 vCPUs (AMD EPYC), summing to 29 min.", "r²SCAN+U relaxation in a fixed cell, 2 runs (135 atoms, 4 k-points, spin-polarised, cell with vacuum): 13 min (6 steps) and 18 min (8 steps) on 32 vCPUs (AMD EPYC).", "r²SCAN+U single point, 10 runs (spin-polarised): from 30 s (27 atoms, 42 k-points) to 3.4 min (81 atoms, 9 k-points, cell with vacuum) on 16 vCPUs, summing to 21 min.", "r²SCAN+U single point, 2 runs (135 atoms, spin-polarised, cell with vacuum): 3.5 min (6 k-points) and 4.5 min (9 k-points) on 32 vCPUs (AMD EPYC).", "r²SCAN+U single point with band energies, 3 runs (spin-polarised, cell with vacuum): from 9.2 min (81 atoms, 15 k-points, bands at 29 k-points) to 18 min (135 atoms, 6 k-points, bands at 17 k-points) on 32 vCPUs, summing to 44 min.", "r²SCAN+U single point with band energies (27 atoms, 30 k-points, bands at 1 k-point, spin-polarised): 22 s on 16 vCPUs (AMD EPYC).", "HSE06 single point with band energies (27 atoms, 30 k-points, bands at 3 k-points, spin-polarised): 16 min on 16 vCPUs (Intel Xeon).", "HSE06 single point (54 atoms, 6 k-points, spin-polarised, cell with vacuum): 31 min on 16 vCPUs (AMD EPYC).", "HSE06 single point, 2 runs (81 atoms, 4 k-points, spin-polarised, cell with vacuum): 52 to 57 min each on 32 vCPUs (AMD EPYC).", "Together these used 134 vCPU-hours.", "These runs were for 3 cuts of its faces together."]}}